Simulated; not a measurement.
{"formula": "Fe2NbSi", "space_group": "Fm-3m", "property": "magnetic moments under pressure", "method": {"name": "r²SCAN, from cells of slightly less and more volume with the shape and atoms relaxed, at 0 K", "program": "dft", "known_error": "In our tests of r²SCAN on three strongly magnetic metals, the net moment's fall with pressure was within 12% of the measured one in two of them, but three times too small in YFe₂, and in 29 crystals whose d ln m/d ln V was 1 or more, another meta-GGA found no magnetic order in half, and typically differed by a factor of two in the rest."}, "notes": ["The remaining notes are on the crystal's structure and ground state.", "r²SCAN puts the magnetic metals Cr, Fe and Co too low in energy beside many of their compounds, so one that has been made can seem unstable, most of all where that element is among its competing phases.", "r²SCAN can give a metal moments that are too large, or that the real one lacks, and can choose the wrong order."], "caution": "The crystal's structure or ground state is in some doubt; see the notes after the results.", "values": {"log_moment_slope_with_log_volume": 2.87, "hydrostatic_bulk_modulus_GPa": 197}, "structure": {"cell": {"a": 5.854}, "sites": [["Fe", "8c", 0.25, 0.25, 0.25], ["Nb", "4a", 0, 0, 0], ["Si", "4b", 0.5, 0.5, 0.5]], "relaxed_in": "r²SCAN", "starting_structure": "a calculated one from the Open Quantum Materials Database"}, "ground_state": {"method": "r²SCAN", "program": "dft", "energy_above_hull_meV_per_atom": 161, "magnetic_order": "antiferromagnetic"}, "notes_on_the_results": {"notes": ["With 2% less and more volume (steps of 0.02 in ln V), and the shape and atoms relaxed, in the same magnetic order, the pressure changes by +4.15 and −3.72 GPa, which is a bulk modulus of 197 GPa.", "The integral of the spin density's size, which is 0.86 μB per atom, changes by −5.64% when squeezed and by +5.82% when stretched, so d ln m/d ln V is 2.87.", "The remaining notes are on the crystal's structure and ground state.", "In its magnetic order, a distortion strains the crystal by up to 2.4%, which is averaged out in the structure that is given."]}, "run_times": {"this_property": ["r²SCAN relaxation in a fixed cell, 5 runs (8 atoms, 864 k-points, spin-polarised, 1 step): 13 to 64 s each on 16 vCPUs (Intel Xeon), summing to 2.2 min."]}}